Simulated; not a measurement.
{"formula": "Ca2(Se2O5)(SeO3)", "space_group": "P-1", "property": "point defect", "of": {"defect": "Y on Ca's site", "site": ["Ca", "2i", 0.258, 0.5442, 0.6525]}, "method": {"name": "HSE06 supercell at one k-point, with the atoms held where r²SCAN left them after a search in PBEsol, and corrected for its size", "program": "VASP 6.6.1, with our DFT code for the band gap and the permittivities, and pydefect 0.10.1 for the correction"}, "notes": ["This Y has its usual valence at a charge of +1, so at −1 the last electrons may be trapped on the host's atoms beside it. Only the nearest neighbours are listed, so longer bonds may be left out.", "The remaining notes are on the crystal's structure and ground state.", "The gap in r²SCAN is typically 20 to 30% too narrow, by our tests."], "caution": "Some of these results are doubtful; see the notes after them.", "values": {"host_band_gap_eV": 4.92, "stable_charges": null, "transition_levels": [{"charges": "+1/-1", "above_valence_band_eV": null, "below_conduction_band_eV": null}]}, "structure": {"cell": {"a": 5.521, "b": 8.255, "c": 8.725, "alpha": 92.8, "beta": 95.91, "gamma": 97.33}, "sites": [["Ca", "2i", 0.2079, 0.3392, 0.0381], ["Ca", "2i", 0.258, 0.5442, 0.6525], ["Se", "2i", 0.225, 0.1774, 0.4207], ["Se", "2i", 0.2734, 0.9435, 0.8177], ["Se", "2i", 0.3242, 0.6899, 0.2396], ["O", "2i", 0.0054, 0.0222, 0.3112], ["O", "2i", 0.0484, 0.3147, 0.4782], ["O", "2i", 0.0484, 0.5733, 0.1788], ["O", "2i", 0.1819, 0.7547, 0.8702], ["O", "2i", 0.2486, 0.0731, 0.9628], ["O", "2i", 0.3674, 0.2668, 0.2798], ["O", "2i", 0.4114, 0.6267, 0.4159], ["O", "2i", 0.4903, 0.4178, 0.86]], "relaxed_in": "r²SCAN", "starting_structure": "a calculated one from the Materials Project"}, "ground_state": {"method": "r²SCAN", "program": "our DFT code", "energy_above_hull_meV_per_atom": 0, "magnetic_order": "none"}, "notes_on_the_results": {"notes": ["Charges from +1 to −1 were calculated, in a supercell of 78 atoms whose images lie 10.5 Å apart. There, at one mean-value k-point, away from Γ, VASP relaxed 13 defect structures with PBEsol, and then, with r²SCAN, the best at each charge that the defect held. A relaxation stops, often at its first step in the second functional, once it is predicted to gain under 4 meV more in the first or 8 meV in the second, and that gain is counted. One that runs out of steps may have up to 50 meV left. The size correction (after Kumagai and Oba) uses a static permittivity of 6.0 to 11.7 by axis. Of two sites it is on the one that is lowest at a charge of +1, by 0.03 eV in PBEsol. Its other charges were started only there, and on another site its levels may differ.", "VASP then ran HSE06 on three of the defect's structures and on the perfect cell, with the atoms held. Those are the states that were stable in r²SCAN or might become so, and the hybrid hasn't tested any other charge. The valence-band top is the perfect cell's highest level, moved by r²SCAN's step from its k-point to the true top, and the gap of 4.9 eV is HSE06's by our DFT code.", "The study in r²SCAN has these doubts. At a charge of −1, but for the move of the conduction-band bottom to HSE06's, electrons are bound hardly more deeply than in the perfect crystal, if at all, and may lie on the host. So that charge isn't counted. Whether a charge more negative than +1 is stable isn't known, since that turns on an energy that this method can't give. The hybrid ran only on its structures, so a level beside a charge of −1 isn't settled here either.", "As the Fermi level rises through the gap, the defect's charge seems to go from +1 to −1. (+1/−1) isn't settled, and came out 3.26 eV above the valence-band top and 1.67 eV below the conduction-band bottom. It takes more than one electron at once (negative U), and there the charge 0 lies 0.26 eV higher.", "Counting from the valence-band top, the study from r²SCAN's energies, in the same gap, has (+1/−1) at 3.17 eV. Not all of that study's levels are settled.", "At a charge of +1, it has 8 O at 2.33 to 2.47 Å, where Ca had 8 O at 2.40 to 2.61 Å. At a charge of −1, it has 8 O at 2.25 to 2.54 Å, where Ca had 8 O at 2.40 to 2.61 Å, and one O atom has moved 1.0 Å towards the defect's site.", "HSE06 often makes so wide a gap too narrow, by a few tenths of an eV or, in the widest, by over 2 eV, so levels may lie further from one edge or both than is given, and one just inside the true gap may be missed."], "on_the_method": {"known_error": "Twenty donors' levels were 0.13 eV from measured ones on average, but the eight deeper than 0.1 eV were 0.3 off and the worst 1.2."}}, "run_times": {"this_property": ["Our DFT code, r²SCAN single point (26 atoms, 24 k-points): 18 s on 4 vCPUs (AMD EPYC).", "Our DFT code, HSE06 single point with band energies (26 atoms, 18 k-points, bands at 2 k-points): 3.3 min on 16 vCPUs (AMD EPYC).", "Our DFT code, r²SCAN single point with band energies (26 atoms, 64 k-points, bands at 4 k-points): 13 s on 16 vCPUs (AMD EPYC).", "Our DFT code, r²SCAN DFPT Γ-point phonons, permittivity and Born charges with their ground state (26 atoms, 24 k-points, further k-points of its own for the field's response): 90 s on 16 vCPUs (AMD EPYC).", "pydefect, finite-size charge corrections, 14 runs: 2 to 3 s each on 4 vCPUs (AMD EPYC), summing to 31 s.", "Its runs, timed or not, include those on the perfect crystal, and the semilocal search for the defect's structures."]}}